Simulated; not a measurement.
{"formula": "NH4NaMnP2O7·3H2O", "space_group": "Cc", "property": "band gap and magnetic moments under pressure", "method": {"name": "r²SCAN+U (U = 1.7 eV on Mn), from cells of slightly less and more volume with the shape and atoms relaxed, at 0 K", "program": "dft", "known_error": "In our tests of r²SCAN on nine mostly stiff crystals without moments, the gap's dE/d ln V was on average 1.0 eV from the measured one and its dE/dP 7 meV per GPa, though a soft crystal's error per GPa can be many times that, and those tests say nothing of a magnet's slopes."}, "notes": ["The remaining notes are on the crystal's structure and ground state.", "In our tests on oxides of divalent Mn or Ni, the gap in r²SCAN with a U was mostly too narrow, by up to 1.8 eV.", "r²SCAN+U can choose the wrong magnetic order, or give one to a crystal that really has none."], "structure": {"cell": {"a": 10.067, "b": 16.268, "c": 5.575, "beta": 103.93}, "sites": [["Na", "4a", 0.0053, 0.0606, 0.0015], ["Mn", "4a", 0.0378, 0.2569, 0.7725], ["P", "4a", 0.3312, 0.3727, 0.9028], ["P", "4a", 0.3508, 0.2123, 0.6939], ["O", "4a", 0.1506, 0.1811, 0.0989], ["O", "4a", 0.1553, 0.0375, 0.7353], ["O", "4a", 0.1764, 0.3605, 0.8579], ["O", "4a", 0.1958, 0.2023, 0.5991], ["O", "4a", 0.3646, 0.4559, 0.8134], ["O", "4a", 0.3819, 0.3096, 0.7132], ["O", "4a", 0.405, 0.038, 0.2492], ["O", "4a", 0.403, 0.177, 0.9538], ["O", "4a", 0.4085, 0.3488, 0.1619], ["O", "4a", 0.4285, 0.1806, 0.5111], ["N", "4a", 0.1418, 0.4356, 0.3189], ["H", "4a", 0.0552, 0.4724, 0.2898], ["H", "4a", 0.1476, 0.4018, 0.4763], ["H", "4a", 0.1355, 0.3971, 0.1696], ["H", "4a", 0.1581, 0.0915, 0.6617], ["H", "4a", 0.1591, 0.1949, 0.2738], ["H", "4a", 0.2441, 0.1757, 0.08], ["H", "4a", 0.2279, 0.4728, 0.3381], ["H", "4a", 0.2429, 0.0119, 0.7349], ["H", "4a", 0.3958, 0.0691, 0.0966], ["H", "4a", 0.4133, 0.0831, 0.3698]], "relaxed_in": "r²SCAN+U (U = 1.7 eV on Mn)", "starting_structure": "a measured one from the Crystallography Open Database"}, "values": {"gap_slope_with_pressure_meV_per_GPa": 30.3, "gap_slope_with_log_volume_eV": -1.42, "least_direct_gap_slope_with_log_volume_eV": -1.63, "log_moment_slope_with_log_volume": 0.01, "hydrostatic_bulk_modulus_GPa": 46.8}, "ground_state": {"method": "r²SCAN+U", "program": "dft", "energy_above_hull_meV_per_atom": 0, "band_gap_eV": 4.19, "magnetic_order": "antiferromagnetic"}, "notes_on_the_results": {"notes": ["With 2% less and more volume (steps of 0.02 in ln V), and the shape and atoms relaxed, in the same magnetic order, the pressure changes by +0.99 and −0.88 GPa, which is a bulk modulus of 46.8 GPa. Each 1% of volume changes a by 0.26%, b by 0.44% and c by 0.28%, and the angles too.", "The r²SCAN+U gap changes by +27 meV when squeezed and by −29 meV when stretched, so dE/d ln V is −1.42 eV and dE/dP is 30.3 meV per GPa.", "The least direct gap changes by +32 meV when squeezed and by −34 meV when stretched, so its dE/d ln V is −1.63 eV and its dE/dP is 34.9 meV per GPa.", "The integral of the spin density's size, which is 0.20 μB per atom, changes by −0.01% when squeezed and by +0.01% when stretched, so d ln m/d ln V is 0.01."]}, "run_times": {"this_property": ["r²SCAN+U relaxation in a fixed cell, 9 runs (50 atoms, 112 k-points, spin-polarised): from 2.0 min (2 steps) to 5.7 min (7 steps) on 16 vCPUs (AMD EPYC), summing to 38 min.", "r²SCAN+U single point with band energies, 3 runs (50 atoms, 112 k-points, bands at 88 k-points, spin-polarised): 2.1 to 2.2 min each on 16 vCPUs (AMD EPYC), summing to 6.4 min.", "Together these used 12 vCPU-hours."]}}